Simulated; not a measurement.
{"formula": "CuAuIn2S4", "space_group": "Fmm2", "property": "point defect", "of": {"defect": "Cu vacancy"}, "method": {"name": "r²SCAN supercell at one k-point, searched from several starting structures in PBEsol, corrected for its size, and set against HSE06's band edges", "program": "VASP 6.6.1, with our DFT code for the band edges and the permittivity, and pydefect 0.10.1 for the correction"}, "notes": ["Charges from +1 to −1 were calculated, in a supercell of 48 atoms whose images lie 10.6 Å apart. There, at one mean-value k-point, away from Γ, VASP relaxed six defect structures with PBEsol, and then, with r²SCAN, the best at each charge that the defect held. A relaxation stops, often at its first step in the second functional, once it is predicted to gain under 4 meV more in the first or 8 meV in the second, and that gain is counted. One that runs out of steps may have up to 50 meV left. The size correction (after Kumagai and Oba) uses a static permittivity of 10.2 to 12.8 by axis.", "The remaining notes are on the crystal's structure and ground state.", "r²SCAN puts Cu's and Ag's filled d levels too high, so such a compound's gap is typically 0.6 to 1.1 eV too narrow, and can close."], "caution": "Some of these results are doubtful; see the notes after them.", "values": {"stable_charges": null, "transition_levels": null, "formation_energy_with_fermi_level_at_valence_band_top_eV": null, "formation_energy_with_fermi_level_in_mid_gap_eV": null}, "structure": {"cell": {"a": 7.994, "b": 7.987, "c": 11.441}, "sites": [["Cu", "4a", 0, 0, 0], ["Au", "4a", 0, 0, 0.4008], ["In", "8b", 0.25, 0.25, 0.2263], ["S", "8c", 0, 0.2469, 0.0972], ["S", "8d", 0.2151, 0, 0.8612]], "relaxed_in": "r²SCAN", "starting_structure": "a calculated one from the Alexandria database"}, "ground_state": {"method": "r²SCAN", "program": "our DFT code", "energy_above_hull_meV_per_atom": 51, "magnetic_order": "none"}, "notes_on_the_results": {"notes": ["The band edges are HSE06's, by our DFT code, 1.8 eV apart. Aligned by the mean electrostatic potential, HSE06's valence-band top lies 0.65 eV below r²SCAN's, and its conduction-band bottom 0.12 eV above r²SCAN's, whose gap is 0.98 eV with the supercell's settings. These values leave out spin–orbit coupling, which hardly changes the ground state's gap. Unless it is said below, a deep level stays put while those edges move, so its depth changes by that edge's shift.", "The defect's levels aren't settled, since at a charge of +1 the whole cell rearranged. Started from the same rearrangement, the perfect supercell gains nothing that matters in PBEsol, so the rearrangement is the defect's own, and reaches too far for this cell.", "The study goes on without counting those runs of the defect, so none of the numbers below is settled. That leaves no calculated state at a charge of +1, though one there may be stable. It may lie far lower, so any formation energy below may be far too high, and any charge beyond those that were calculated is a guess. As the Fermi level rises through the gap, the defect's charge goes from 0 to −1. (0/−1) is shallow: no deeper state of its hole was found, and a hydrogen-like model with a calculated band mass of 1.6 free-electron masses binds it by roughly 0.16 eV.", "At a charge of −1, its 4 nearest S (at first 2.26 to 2.34 Å away) move about 0.05 Å inwards.", "Formation energy, not settled: 0.39 eV with the Fermi level in mid-gap (1.10 eV at the valence-band top and −0.49 eV at the conduction-band bottom), under the conditions of growth that favour the defect most, with a chemical potential, counted from the element at 0 K, of −0.56 eV for Cu, in equilibrium with solid AuInS₂ from OQMD, solid CuInS₂ from the Materials Project, solid AuS from our own calculations and solid CuIn₅S₈ from the Materials Project. Under the conditions that favour it least, it costs 0.14 eV more. Where the energy is below zero, the defect would form until it had moved the Fermi level. These energies put the crystal 51 meV per atom above its competing phases of other formulas, so it is taken as level with them, which narrows the chemical potentials' range or fixes them.", "At a charge of +1 at least one starting structure didn't settle, or rearranged the whole cell, and is left out."], "on_the_method": {"known_error": "This sort of defect wasn't checked systematically, but donors' levels deeper than 0.1 eV were 0.4 eV from measured ones on average, and anion vacancies' 0.6 eV; formation energies were 0.5 eV off for Schottky and Frenkel pairs, nearly all in halides, and a like calculation of neutral oxygen vacancies was 0.8 eV off."}}, "run_times": {"this_property": ["Our DFT code, r²SCAN single point (8 atoms, 4×4×4 k-mesh): 11 s on 4 vCPUs (Intel Xeon).", "Our DFT code, HSE06 single point with band energies (8 atoms, 75 k-points, bands at 1 k-point): 56 s on 16 vCPUs (Intel Xeon).", "Our DFT code, r²SCAN single point with band energies (8 atoms, 5×5×5 k-mesh, bands at 4 k-points): 10 s on 4 vCPUs (Intel Xeon).", "Our DFT code, r²SCAN DFPT Γ-point phonons, permittivity and Born charges with their ground state (8 atoms, 128 k-points, 432-point k-mesh for the density and further k-points of its own for the field's response): 2.1 min on 16 vCPUs (Intel Xeon).", "pydefect, finite-size charge corrections, 5 runs: 2 to 3 s each on 4 vCPUs (AMD EPYC), summing to 12 s.", "Its runs, timed or not, include those on the perfect crystal, and any on an element, but not those behind its hull of competing phases."]}}